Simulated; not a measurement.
{"material": "amorphous Hf₃₁Nb₂₅W₂₃Zr₂₁ oxide", "nominal_atomic_percent": {"Hf": 9.24, "Nb": 7.45, "O": 70.19, "W": 6.86, "Zr": 6.26}, "how_its_cells_were_made": "The learned potential PET-MAD-S 1.6 cooled 6 melts of about 101 atoms (starting temperature 3900 to 4400 K) at 86 to 97 K/ps, with its pressure corrected to DFT's, to 45% of their starting temperature, and then to 300 K in a few ps. VASP, in r²SCAN+rVV10 without spin, then relaxed each glass's atoms and volume at 0 K. Springs kept the hot anions from pairing. So fast a quench leaves more disorder than a real glass has, and the composition may really crystallise or unmix.", "cell": "Number 3 of 6. One cell's values scatter about the glass's.", "atoms_in_the_cell": {"Hf": 10, "Nb": 6, "O": 70, "W": 7, "Zr": 7}, "structure": {"method": "A learned potential's quench, last relaxed in r²SCAN+rVV10 by our DFT code.", "cubic_cell_side_angstrom": 11.139, "positions_angstrom": {"Hf": [[3.23, 4.87, 3.35], [2.38, 5.64, 0.3], [5.13, 2.1, 2.87], [3.39, 8.72, 9.4], [7.82, 0.15, 1.98], [0.18, 3.89, 2.83], [0.27, 7.7, 10.44], [4.67, 10.81, 5.79], [10.81, 1.83, 10.78], [8.94, 10.57, 10.06]], "Nb": [[0.69, 0.22, 2.8], [8.22, 9.57, 5.37], [9.23, 6.26, 4.11], [5.06, 8.8, 1.55], [9.96, 6.77, 7.27], [5.99, 5.02, 5.66]], "O": [[4.76, 8.47, 10.93], [0.63, 11.07, 6.78], [0.21, 1.91, 3.56], [1.27, 8.83, 8.95], [9.19, 7.21, 0.54], [7.75, 10.04, 3.69], [0.31, 8.17, 1.41], [3.03, 9.9, 7.53], [9.34, 10.86, 5.99], [10.11, 10.49, 2.35], [5.75, 3.32, 6.39], [10.23, 5.59, 2.52], [8.71, 2.41, 6.3], [2.96, 10.62, 10.49], [8.35, 0.57, 8.33], [8.68, 7.74, 5.73], [2.21, 0.44, 3.95], [2.14, 4.95, 9.52], [5.91, 3.81, 8.91], [3.98, 9.16, 4.84], [9.25, 7.95, 3.15], [4.32, 5.16, 10.73], [10.0, 7.05, 9.09], [0.69, 2.5, 6.66], [6.74, 1.75, 1.83], [9.1, 0.93, 0.31], [1.69, 2.24, 10.21], [10.43, 3.34, 1.0], [4.25, 1.78, 9.74], [3.31, 9.0, 2.34], [6.12, 7.37, 2.05], [2.29, 7.53, 10.78], [0.28, 5.79, 0.02], [5.26, 9.17, 8.54], [10.56, 2.85, 9.02], [3.51, 7.09, 8.33], [1.09, 0.77, 1.05], [3.77, 1.53, 1.36], [5.78, 5.79, 7.35], [10.38, 9.39, 10.79], [1.47, 4.14, 4.35], [5.32, 0.67, 4.31], [1.74, 8.47, 5.75], [3.17, 3.73, 7.61], [3.46, 1.29, 6.34], [6.62, 6.28, 9.96], [0.16, 5.45, 7.52], [4.97, 4.1, 2.32], [10.54, 6.18, 5.28], [0.96, 9.48, 3.52], [4.51, 5.57, 4.82], [1.88, 4.3, 1.81], [5.92, 10.38, 1.77], [6.72, 3.22, 4.18], [8.51, 4.36, 9.92], [6.56, 9.86, 6.25], [7.6, 5.02, 1.35], [9.52, 3.97, 4.12], [10.66, 0.33, 9.32], [7.5, 5.67, 4.67], [5.63, 0.55, 7.51], [8.09, 9.21, 8.54], [3.63, 2.95, 4.11], [3.71, 6.21, 1.8], [6.7, 10.89, 10.08], [8.33, 5.58, 7.47], [10.74, 8.52, 7.08], [8.74, 1.3, 3.57], [2.28, 6.82, 3.79], [8.23, 9.63, 0.77]], "W": [[6.62, 10.28, 8.43], [8.37, 2.68, 4.57], [9.74, 8.68, 1.52], [2.48, 8.56, 3.95], [1.25, 9.46, 7.18], [3.04, 1.2, 10.89], [7.24, 5.06, 8.89]], "Zr": [[2.01, 2.17, 5.07], [10.07, 1.13, 7.49], [9.4, 5.16, 0.55], [4.66, 2.32, 7.68], [1.01, 3.82, 8.21], [4.03, 5.3, 8.73], [5.68, 5.57, 1.13]]}}, "density": {"method": "The volume that VASP's r²SCAN+rVV10 gave after the learned potential's quench.", "known_error": "It was 4% from the measured density (root mean square) in 45 oxide glasses and dense films.", "g_per_cm3": 6.47}, "thermal_conductivity": {"method": "Calculated by the harmonic theory of Allen and Feldman, in r²SCAN+rVV10 without spin, by our plane-wave PAW DFT code. That relaxed the cell's atoms again at its volume, to 0.003 eV/Å, and found its force constants by perturbation theory, at 500 eV and Γ. They were interpolated to 4×4×4 wavevectors, with the long-ranged forces of the Born charges. A mode's diffusivity sums its couplings to the others by the heat flux, and we gave that sum's delta function a Gaussian's standard deviation of 1.1 meV, which is four spacings of the lower half of the modes. The modes have Bose–Einstein statistics, and the structure is frozen at every temperature. Anharmonicity, the long free paths of sound waves, any electrons' heat and a film's interfaces are left out.", "known_error": "It usually reads low, and it failed its check on films. For about 55 bulk oxide glasses at room temperature, it gave a median 0.8 of the measured value, and 0.65 to 1.1 for eight in ten. About a quarter of those were measured as diffusivities, which we multiplied by our own heat capacities. For 19 oxide and nitride films the median was 0.8 too, but that range was 0.5 to 1.6, and it predicted the changes between one laboratory's films no better than assuming none. In–Zn and In–Ga–Zn oxides read 0.45 to 0.75, and no oxide of Hf or Zr could be checked. Other temperatures are nearly unchecked, and the cold values can be much lower still, as Si₃N₄'s was at 100 K.", "at_300_k_w_per_m_k": 0.69, "along_x_y_and_z_at_300_k_w_per_m_k": [0.68, 0.656, 0.734], "by_temperature_w_per_m_k": {"100 K": 0.361, "150 K": 0.485, "200 K": 0.575, "250 K": 0.641, "300 K": 0.69, "400 K": 0.754, "500 K": 0.792, "600 K": 0.815}}, "dielectric_response": {"method": "Perturbation theory in r²SCAN+rVV10 by our DFT code, on a shifted 2×2×2 mesh, with the ions' part from the harmonic modes at Γ. One soft mode can dominate that part in a cell.", "known_error": "These weren't themselves checked against measurements. In 356 oxide cells both constants were a median 2% above those of a method in VASP, whose static constant erred by about 25% against measured oxides. That one was 1.6 to 1.8 times too high for five of nine films with much La or Zr, and only 0.4 to 0.6 of the four highest measured constants, those of Nb₂O₅, SrTa₂O₆, LaLuO₃ and a bismuth borate.", "electronic_dielectric_constant": 4.25, "static_dielectric_constant": 17.7, "mean_born_charges_e": {"Hf": 5.25, "Nb": 5.6, "O": -2.34, "W": 5.62, "Zr": 5.43}}, "run_times": ["r²SCAN+rVV10 relaxation, perturbation theory with a field and Allen–Feldman sums in our DFT code (100 atoms): 660 s on 16 vCPUs (AMD EPYC)."]}